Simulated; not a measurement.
{"formula": "K2Co(SeO4)2·2H2O", "space_group": "P-1", "property": "band gap and magnetic moments under pressure", "method": {"name": "r²SCAN+U (U = 2.3 eV on Co), from cells of slightly less and more volume with the shape and atoms relaxed, at 0 K", "program": "dft", "known_error": "In our tests of r²SCAN on nine mostly stiff crystals without moments, the gap's dE/d ln V was on average 1.0 eV from the measured one and its dE/dP 7 meV per GPa, though a soft crystal's error per GPa can be many times that, and those tests say nothing of a magnet's slopes."}, "notes": ["The remaining notes are on the crystal's structure and ground state.", "In our tests on oxides, the gap in r²SCAN with a U missed measured ones by 0.5 eV on average, and was about as often too wide as too narrow.", "r²SCAN+U can choose the wrong magnetic order, or give one to a crystal that really has none."], "caution": "Some of these results are doubtful; see the notes after them.", "values": {"gap_slope_with_pressure_meV_per_GPa": 12.2, "gap_slope_with_log_volume_eV": -0.37, "least_direct_gap_slope_with_log_volume_eV": -0.36, "log_moment_slope_with_log_volume": 0.0, "hydrostatic_bulk_modulus_GPa": 30.1}, "structure": {"cell": {"a": 5.56, "b": 6.56, "c": 7.462, "alpha": 111.35, "beta": 96.77, "gamma": 105.18}, "sites": [["K", "2i", 0.2732, 0.6796, 0.2637], ["Co", "1a", 0, 0, 0], ["H", "2i", 0.1388, 0.9853, 0.6896], ["H", "2i", 0.1484, 0.1508, 0.3884], ["Se", "2i", 0.3673, 0.6957, 0.7748], ["O", "2i", 0.0288, 0.0047, 0.2871], ["O", "2i", 0.1547, 0.7291, 0.9136], ["O", "2i", 0.2661, 0.4263, 0.6128], ["O", "2i", 0.3574, 0.2574, 0.0784], ["O", "2i", 0.4013, 0.8781, 0.6683]], "relaxed_in": "r²SCAN+U (U = 2.3 eV on Co)", "starting_structure": "a measured one from the Crystallography Open Database"}, "ground_state": {"method": "r²SCAN+U", "program": "dft", "energy_above_hull_meV_per_atom": 0, "band_gap_eV": 3.68, "magnetic_order": "antiferromagnetic"}, "notes_on_the_results": {"notes": ["With 2% less and more volume (steps of 0.02 in ln V), and the shape and atoms relaxed, in the same magnetic order, the pressure changes by +0.64 and −0.57 GPa, which is a bulk modulus of 30.1 GPa. Each 1% of volume changes a by 0.13%, b by 0.43% and c by 0.61%, and the angles too.", "The r²SCAN+U gap changes by +7 meV when squeezed and by −7 meV when stretched, so dE/d ln V is −0.37 eV and dE/dP is 12.2 meV per GPa.", "The least direct gap changes by +7 meV when squeezed and by −7 meV when stretched, so its dE/d ln V is −0.36 eV and its dE/dP is 12.0 meV per GPa.", "The integral of the spin density's size, which is 0.16 μB per atom, changes by −0.01% when squeezed and by +0.01% when stretched, so d ln m/d ln V is 0.00.", "A slope of under 1 eV in the volume is within the method's error, so even its sign is unsure."]}, "run_times": {"this_property": ["r²SCAN+U relaxation in a fixed cell, 11 runs (38 atoms, 100 k-points, spin-polarised): from 97 s (2 steps) to 4.4 min (6 steps) on 16 vCPUs (AMD EPYC), summing to 30 min.", "r²SCAN+U single point with band energies, 3 runs (38 atoms, 100 k-points, spin-polarised): from 71 s (bands at 53 k-points) to 1.7 min (bands at 56 k-points) on 16 vCPUs (AMD EPYC), summing to 4.1 min.", "Together these used 9.2 vCPU-hours."]}}